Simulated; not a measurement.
{"formula": "ZnRuTeO6", "space_group": "P4_2nm", "property": "magnetic ordering temperature, exchange couplings and magnons", "method": {"name": "r²SCAN fit to collinear orders' energies, with a classical Monte Carlo", "program": "The DFT code and UppASD 6.0.2", "known_error": "On insulators in our tests, it came within a quarter of the measured ordering temperature for 8 of 17, and was mostly too high."}, "notes": ["The couplings are from the energies of collinear orders, with the relaxed crystal held. 14 runs were made, in cells of up to 36 atoms. The k-meshes have 50 to 100 points.", "The magnons are from linear spin-wave theory without anisotropy.", "The Curie–Weiss temperature is much rougher than an ordering temperature, and can have the wrong sign where couplings compete.", "A coupling's neighbours are the number of such pairs that an atom of its first site has, on average.", "With the same couplings, quantum spins S would have mean-field and Curie–Weiss temperatures (S + 1)/S times as large as these classical ones.", "The values leave out spin–orbit coupling.", "The remaining notes are on the crystal's structure and ground state.", "The magnetic orders were compared without spin–orbit coupling, which is strong on Ru, and can change which is lowest.", "r²SCAN can choose the wrong magnetic order, or give one to a crystal that really has none."], "caution": "Some of these results are doubtful; see the notes after them.", "structure": {"cell": {"a": 4.601, "c": 9.289}, "sites": [["Zn", "2a", 0, 0, 0], ["Ru", "2a", 0, 0, 0.3343], ["Te", "2a", 0, 0, 0.6668], ["O", "4c", 0.1886, 0.1886, 0.4999], ["O", "4c", 0.198, 0.198, 0.8246], ["O", "4c", 0.2016, 0.2016, 0.168]], "relaxed_in": "r²SCAN", "starting_structure": "a calculated one from the Alexandria database"}, "values": {"neel_temperature_K": 18, "mean_field_temperature_K": 33, "curie_weiss_temperature_K": -74, "model_keeps_the_order": true, "magnon_bandwidth_meV": 12, "fastest_magnon_speed_km_per_s": 5.1, "slowest_magnon_speed_km_per_s": 3.2, "mean_spins_with_what_they_induce_μB": {"Ru": 2.0}, "chief_couplings": [{"pair": "Ru–Ru", "distance_Å": 4.6, "neighbours": 4, "spins": "opposed", "J_meV": -2.23}, {"pair": "Ru–Ru", "distance_Å": 5.67, "neighbours": 4, "spins": "opposed", "J_meV": -1.2}, {"pair": "Ru–Ru", "distance_Å": 5.67, "neighbours": 4, "spins": "parallel", "J_meV": -0.38}, {"pair": "Ru–Ru", "distance_Å": 6.51, "neighbours": 2, "spins": "parallel", "J_meV": -1.9}, {"pair": "Ru–Ru", "distance_Å": 9.29, "neighbours": 2, "spins": "opposed", "J_meV": -0.06}]}, "ground_state": {"method": "r²SCAN", "program": "dft", "energy_above_hull_meV_per_atom": 0, "magnetic_order": "antiferromagnetic"}, "notes_on_the_results": {"notes": ["They are fitted to E = −Σ J e·e over pairs of unit vectors, so a positive J favours parallel spins. There are 5 couplings, out to 9.3 Å, which take in those of longer bonds. The fit has no separate term for 4 bonds within that reach. The fit misses the energies by 0.04 meV per spin, where those energies span 14 meV per spin.", "All of one atom's couplings add up to: Ru +8.51 meV. In such a sum each counts as positive where it favours this order. In the model, parallel spins lie 14 meV per spin above this order, with the structure held.", "In the model this order is stable against every small turn, so no spiral, canting or other order lies lower.", "Couplings that oppose this order cancel 38% of those that favour it. The Monte Carlo's figure is sensitive to errors in that share.", "The remaining notes are on the crystal's structure and ground state.", "Without a U, the gap in r²SCAN of a compound with moments on an open d shell can be several times too narrow."]}, "run_times": {"this_property": ["r²SCAN single point, 12 runs (36 atoms, spin-polarised): from 17 s (75 k-points) to 32 s (50 k-points) on 16 vCPUs (AMD EPYC), summing to 4.7 min.", "r²SCAN single point, 2 runs (18 atoms, 100 k-points, spin-polarised): 25 to 33 s each on 4 vCPUs (AMD EPYC).", "UppASD, classical Heisenberg Monte Carlo temperature scan with the model's ground state and spin waves (4 spins and 32 couplings per cell, supercells of some thousands of spins): 13 s on 16 vCPUs (Intel Xeon).", "Together these used 82 vCPU-minutes."]}}